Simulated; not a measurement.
{"fragment": "Nb(CH3O)2", "formula": "NbC2H6O2", "face": "NbSi₂(10-12)", "about": "Part of a network of reactions for the thermal atomic layer deposition of NbSi2 on itself. The slab was cut from the crystal at rev-vdW-DF2's lattice (a = 4.810, c = 6.607 Å), and is 7.6 Å thick, with its lowest 52% of atoms held and Si outermost. In rev-vdW-DF2 it had the lowest surface energy, by only 1 to 3%, of 24 endings of 6 low-index faces that aren't polar, each in its smallest cell, at chemical potentials midway between those of the film's equilibria with its two neighbouring solids. In rev-vdW-DF2's tests of this slab with Cl, CO and an adatom, a finer k-mesh than the energies' moved an energy of adsorption by up to 0.006 eV (0.5%), a wider cell (where the site was the same) by 0.01 eV (1.0%), and more held layers by 0.03 eV (2.5%), where the percentages are of those energies' mean size.", "method": "Plane-wave PAW DFT. rev-vdW-DF2 made the structures and vibrations, from starts that learned potentials proposed, and r²SCAN+rVV10, optB88-vdW and RPBE are single points on those structures. optB88-vdW is close kin to rev-vdW-DF2, so their agreement shows little, and RPBE has no dispersion, so it binds large fragments too weakly. A star marks what is adsorbed. Each fragment is alone in its cell on a clean face, where a film that grows is crowded and rough. Energies are electronic, with no zero-point energy unless they say so. The slab is Nb27Si60, with its lowest 45 atoms held, in a cell of 1.53 nm² by 25 Å, with a dipole correction. Its k-mesh is 2×2 shifted for structures and 3×3 shifted for energies, which are extrapolated from a Gaussian smearing of 0.2 eV. Each energy had a search for lower electronic states. rev-vdW-DF2's also tested for a magnet, and the other methods have spin only where it found one. Free molecules and solids were relaxed in rev-vdW-DF2 too, in cells and meshes of their own, and each method has one cutoff for them and the slab. Atoms count as bonded within 1.22 times the sum of their covalent radii plus 0.1 Å, and hollows of different stacking aren't told apart. Wavenumbers are with the slab held still, so by the reduced mass the stretch of a bond to one of its atoms is too low, by up to about half where that atom is much the lighter.", "search": "The learned potential PET-MAD relaxed 112 starts, which were made by docking it at random sites. It then tried 96 changes to the lowest. Another learned potential relaxed 144 more starts. DFT relaxed 5 of the proposed structures.", "known_errors": ["Against 9 binding energies of H, O and small molecules on Ru, Rh and Ir, derived from measurements, the mean absolute error was 0.33 eV (29% of the mean size) in rev-vdW-DF2, 0.49 (43%) in r²SCAN+rVV10, 0.33 (29%) in optB88-vdW and 0.29 (25%) in RPBE. In rev-vdW-DF2, all of them were too strong. RPBE's error is mostly that of NH₃ and two alkanes, which it binds too weakly or not at all. In rev-vdW-DF2, 7 differences between them of over 0.2 eV (0.61 on average) were 25% off, and 100% had the right sign. So rev-vdW-DF2 missed our pass mark (0.2 eV and 25%, with differences under 50% off and 85% right in sign). Trends between faces are barely tested. No measured case had a halogen, a precursor or a large ligand, or was on Mo or a compound.", "In all 26 whole reactions that were checked against tabulated enthalpies (of metal halides, carbonyls and RuO₄), all four methods put the way from the gaseous precursor to the film too far uphill, by a mean 1.6 to 1.9 eV a molecule (47% to 57% of the mean size). Their spread doesn't show this error, and how it's shared among the steps is unknown.", "A random 75 early fragments were searched again, about three times as hard and from another seed. In rev-vdW-DF2 that found a state over 0.1 eV lower (3% of a mean formation energy) in 6 of them, by at most 0.8 eV. The larger ones among them had had about 50 to 65 starts on PET-MAD, where later ones have 112."], "first_starts_that_became_something_else_on_PET-MAD": {"Nb(CH3O)* + CH3O*": 1}, "formation_energy_eV": {"reaction": "Nb(solid) + 2 CH4(g) + 2 H2O(g) → Nb(CH3O)2* + 3 H2(g)", "rev-vdW-DF2": -0.48, "r²SCAN+rVV10": -0.53, "optB88-vdW": -0.64, "RPBE": 0.48, "range": "1.12 eV, 210% of their mean size (0.16 eV without RPBE)", "signs": "differ, but only by RPBE's"}, "in_rev-vdW-DF2": {"bonded": "Nb to 2 Nb and 5 Si; O to 1 Si", "bonds_to_the_slab_Å": {"Nb1–Si(s)": [2.56, 2.64, 2.72, 2.72, 2.91], "Nb1–Nb(s)": [3.2, 3.34], "O6–Si(s)": [1.76]}, "own_bonds_Å": {"Nb1–O6": 2.3, "C2–O6": 1.45, "Nb1–O11": 1.9, "C7–O11": 1.41}, "bader_charge_e": 0.1, "bader_charges_e": {"Nb1": 1.4, "C2": 0.43, "O6": -1.32, "C7": 0.53, "O11": -1.1}, "work_function_eV": {"clean": 4.98, "with_it": 4.28}, "d_band_centre_of_the_bonded_atoms_when_clean_eV": 0.64, "largest_move_of_a_slab_atom_Å": 0.23, "poses_and_their_eV_above_it_on_the_structures_mesh": [["Nb to 2 Nb and 5 Si; O to 1 Si", 0.0], ["Nb to 2 Nb and 5 Si; O to 1 Nb", 0.24]], "structure_Å": "Nb1 0.00 0.00 1.02; C2 0.66 -2.89 2.43; H3 0.26 -3.87 2.72; H4 1.56 -3.02 1.81; H5 0.89 -2.29 3.33; O6 -0.36 -2.17 1.68; C7 0.77 1.36 3.84; H8 1.72 1.84 3.55; H9 0.02 2.14 4.04; H10 0.93 0.77 4.76; O11 0.31 0.51 2.82; Si(s) -0.18 0.20 -1.61; Nb(s) -2.57 -0.76 -0.73; Nb(s) 0.59 2.78 -0.74; Si(s) 1.65 -1.36 -0.67; Si(s) -0.93 -2.59 0.07; Si(s) 2.31 1.01 -0.01; Si(s) -1.76 1.62 0.09"}, "run_times": ["a search for a fragment's poses with the learned potential PET-MAD (98 atoms): 683 s on 16 vCPUs (AMD EPYC).", "relaxations with a learned potential, and not DFT (98 atoms): 40 s on one shared H100.", "rev-vdW-DF2 relaxation of a slab, 6 runs (87 to 98 atoms): 33 to 1,201 s each on 16 vCPUs (AMD EPYC, Intel Xeon).", "rev-vdW-DF2 single point on a slab, with a search for lower electronic states, 3 runs (87 to 98 atoms): 16 to 349 s each on 16 vCPUs (AMD EPYC).", "r²SCAN+rVV10 single point on a slab, with a search for lower electronic states, 2 runs (87 to 98 atoms): 89 to 153 s each on 16 vCPUs (AMD EPYC).", "optB88-vdW single point on a slab, with a search for lower electronic states, 2 runs (87 to 98 atoms): 48 to 78 s each on 16 vCPUs (AMD EPYC).", "RPBE single point on a slab, with a search for lower electronic states, 2 runs (87 to 98 atoms): 24 to 50 s each on 16 vCPUs (AMD EPYC).", "rev-vdW-DF2 force constants of an adsorbate by finite differences in the DFT code, 2 runs (98 atoms): 449 to 512 s each on 16 vCPUs (AMD EPYC)."]}